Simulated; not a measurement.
{"formula": "C12H12N10NiO4S2", "space_group": "P-1", "property": "refractive index and optical absorption", "method": {"name": "r²SCAN+rVV10 by independent particles, moved to HSE06's gap, without excitons, local fields, phonons or spin–orbit coupling", "program": "dft", "known_error": "We have no test on magnets, and in our tests on 54 other crystals with direct gaps over 1.2 eV, it missed the refractive index measured below the gap by 3% on average."}, "notes": ["In a magnet one shift for all transitions is crude, and those within an ion's own shell, which colour many such crystals, are missing.", "The onsets share the error of HSE06's gap. In our tests on 44 magnetic insulators of 3d metals, HSE06 missed the measured gap, mostly an edge of absorption, by 0.7 eV on average, and was usually too wide.", "Coordinates of k are in the reciprocal axes of the conventional cell.", "The remaining notes are on the crystal's structure and ground state.", "Without a U, the gap in r²SCAN+rVV10 of a compound with moments on an open d shell can be several times too narrow.", "r²SCAN+rVV10 can choose the wrong magnetic order, or give one to a crystal that really has none."], "caution": "The crystal's structure or ground state is in some doubt; see the notes after the results.", "values": {"refractive_index_at_long_wavelengths": 1.8, "electronic_permittivity": 3.24, "refractive_index_at_589_nm": 1.85, "refractive_index_at_589_nm_by_polarisation": {"at 37° from a": 1.56, "at 30° from c": 1.76, "at 54° from a": 2.17}, "birefringence_at_long_wavelengths": 0.551, "birefringence_at_589_nm": 0.612, "abbe_number": 23, "onset_of_direct_absorption_at_1_per_μm_eV": 3.67, "onset_above_band_gap_eV": 0.11, "onset_of_direct_absorption_at_10_per_μm_eV": 4.73, "direct_absorption_at_589_nm_per_μm": 0, "efficiency_of_an_ideal_solar_cell_0.5_μm_thick_by_direct_absorption_percent": 0.6}, "structure": {"cell": {"a": 7.529, "b": 7.887, "c": 8.839, "alpha": 106.2, "beta": 108.46, "gamma": 104.16}, "sites": [["Ni", "1a", 0, 0, 0], ["C", "2i", 0.0242, 0.1729, 0.7381], ["C", "2i", 0.226, 0.0833, 0.3989], ["C", "2i", 0.3728, 0.0361, 0.6592], ["C", "2i", 0.4592, 0.2286, 0.1233], ["C", "2i", 0.4689, 0.6779, 0.3757], ["C", "2i", 0.4733, 0.7961, 0.2777], ["O", "2i", 0.0154, 0.7317, 0.9288], ["O", "2i", 0.3359, 0.5205, 0.3245], ["N", "2i", 0.0624, 0.8122, 0.4095], ["N", "2i", 0.0691, 0.9905, 0.2476], ["N", "2i", 0.2259, 0.9783, 0.4978], ["N", "2i", 0.2943, 0.1158, 0.0558], ["N", "2i", 0.3749, 0.2528, 0.4628], ["H", "2i", 0.1104, 0.3731, 0.1557], ["H", "2i", 0.1155, 0.7216, 0.8817], ["H", "2i", 0.16, 0.2828, 0.8412], ["H", "2i", 0.3542, 0.9408, 0.7255], ["H", "2i", 0.3654, 0.3449, 0.3989], ["H", "2i", 0.3531, 0.7448, 0.1505], ["S", "2i", 0.3134, 0.6145, 0.7726]], "relaxed_in": "r²SCAN+rVV10", "starting_structure": "a measured one from the Crystallography Open Database"}, "ground_state": {"method": "r²SCAN+rVV10", "program": "dft", "energy_above_hull_meV_per_atom": 210, "magnetic_order": "ferromagnetic", "kind_of_order_is_decided_in_this_method": false}, "notes_on_the_results": {"notes": ["Every transition is moved up by 1.02 eV, which makes the least direct gap 3.58 eV, as in HSE06. That is also its band gap, to within 0.02 eV.", "The transition across r²SCAN+rVV10's least direct gap, at the zone-boundary point k = (0, 0.5, 0), is forbidden or nearly so: its Kane energy 2|p|²/m is under 0.01 eV. The first transition at that point whose mean Kane energy is 1 eV or more lies 1.37 eV higher.", "Some polarisation reaches 1 per μm at 3.63 eV, and each has done so by 3.92 eV. But they don't all reach it at once until 4.21 eV.", "Up to 11 eV, the mean ε₂, smoothed by 0.1 eV, has 6 peaks, of which the lowest in energy and the most prominent are 0.40 at 4.0 eV, 3.5 at 5.0 eV, 5.5 at 6.3 eV and 5.6 at 7.0 eV.", "The remaining notes are on the crystal's structure and ground state.", "Its volume ends 6% smaller than in the measured structure from which it began. The calculation leaves out thermal and zero-point expansion.", "The magnetic order is undecided, since the lowest states are too close to rank with confidence. The spins lie 7.5 Å or more apart and hardly couple, so they would be paramagnetic at all but the lowest temperatures."]}, "run_times": {"this_property": ["HSE06 single point with band energies (41 atoms, 18 k-points, bands at 6 k-points, spin-polarised): 56 s on 16 vCPUs (AMD EPYC).", "r²SCAN+rVV10 single point with independent-particle optics (41 atoms, 96 k-points, 24-point k-mesh for the optics, 193 bands, k·p interpolation between the k-points, spin-polarised): 2.3 min on 16 vCPUs (AMD EPYC).", "r²SCAN+rVV10 single point with independent-particle optics (41 atoms, 96 k-points, 1 k-point for the optics, 64 empty bands, spin-polarised): 93 s on 16 vCPUs (AMD EPYC).", "Together these used 77 vCPU-minutes."]}}